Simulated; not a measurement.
{"formula": "VFeRuZn", "space_group": "F-43m", "property": "optical response and colour of a metal", "method": {"name": "r²SCAN", "program": "dft", "known_error": "In our tests on 21 metals, its reflectance near 633 nm missed the measured one by 4 percentage points in the median, but by 19 to 28 in copper, TiN and AuAl₂, and in an earlier test by 38 in VN."}, "notes": ["The spectrum is that of independent particles, without local fields or spin–orbit coupling. The free electrons' damping isn't calculated, but taken as 0.1 eV. The transitions between bands are smeared by 0.1 eV, and their lifetimes, which would smooth peaks and dips, are left out.", "A reflectance is a flat surface's at normal incidence, and the colour is that of its mirror reflection in daylight. They and ε are means over polarisations. The film is free-standing and has that mean ε, and the sunlight is AM1.5G. The sphere is far smaller than the wavelength, and a value for a range is a mean over photon energy.", "These are the figures of the magnetic order that is given, and can change much with that order. The plasma energy and colour can be far off if the moments are false. Its magnetic order, with its orbitals, has less symmetry than the structure, and so adds to any difference between polarisations. Domains, or warmth, would average that part out.", "The lowest plasmon is taken as the first energy at which ε₁ rises through zero with an ε₂ under 2, or under 5 if that zero is sharp. The strongest peak of energy loss can lie far higher.", "The remaining notes are on the crystal's structure and ground state.", "r²SCAN puts the magnetic metals Cr, Fe and Co too low in energy beside many of their compounds, so one that has been made can seem unstable, most of all where that element is among its competing phases.", "r²SCAN can give a metal moments that are too large, or that the real one lacks, and can choose the wrong order."], "caution": "The crystal's structure or ground state is in some doubt; see the notes after the results.", "structure": {"cell": {"a": 5.895}, "sites": [["V", "4a", 0, 0, 0], ["Fe", "4c", 0.25, 0.25, 0.25], ["Ru", "4d", 0.75, 0.75, 0.75], ["Zn", "4b", 0.5, 0.5, 0.5]], "relaxed_in": "r²SCAN", "starting_structure": "a calculated one from the Open Quantum Materials Database"}, "values": {"unscreened_plasma_energy_of_free_electrons_eV": 2.3, "polarisation_of_plasmon_and_onset": "in the direction in which the crystal conducts best", "lowest_plasmon_eV": 7.66, "interband_onset_eV": null, "reflectance_percent": {"450 nm": 61, "550 nm": 63, "633 nm": 60, "650 nm": 60}, "permittivity_at_633_nm": {"ε1": 3.7, "ε2": 34}, "interband_ε2": {"0.5 eV": 63, "0.75 eV": 54, "1 eV": 62, "1.25 eV": 48, "1.5 eV": 42, "2 eV": 33, "3 eV": 20, "5 eV": 8.7}, "colour_CIELAB": {"L*": 83, "a*": -2, "b*": 0, "C*": 2}, "sunlight_absorbed_by_an_opaque_piece_percent": 37, "daylight_through_a_10_nm_film_percent": 12, "width_of_hyperbolic_range_eV": null, "absorption_of_a_small_sphere_in_water_um2_per_um3": {"400 to 700 nm": 9.3, "700 to 1350 nm": 3.0}, "mean_interband_ε2_from_800_to_2500_nm": 53}, "ground_state": {"method": "r²SCAN", "program": "dft", "energy_above_hull_meV_per_atom": 138, "magnetic_order": "antiferromagnetic"}, "notes_on_the_results": {"notes": ["The free electrons' plasma energy is 2.30 eV (2.7 at 55° from c, 2.0 at 40° from b and 2.0 at 37° from c). The plasmon is given for light polarised in the direction in which the crystal conducts best. That polarisation's ε₁ first rises through zero at 0.26 eV, but with an ε₂ of 126 that is too damped to count as a plasmon. The lowest zero that is sharp, or has little loss, is the plasmon at 7.66 eV.", "For light polarised in the direction in which the crystal conducts best, the ε₂ of the transitions between bands is already over 1 at 0.3 eV, the lowest energy that is looked at, so no onset is given. A clear window, in which it stays under 1 just above the plasmon, is looked for only where the plasmon lies under 5 eV.", "At 633 nm, depending on the polarisation, the reflectance runs from 55 to 62%, a contrast of 8 points by the unrounded values.", "The absorption of a small sphere of it in water has no strong, clear peak between 0.5 and 5 eV, but rises to 56 μm² per μm³ by 5 eV. The sphere's plasmon needs ε₁ near −3.5 and a small ε₂.", "From 1.55 eV to 1.70 eV, ε₁ is negative for one polarisation and positive for another, and that is the widest of several such stretches. But to count as hyperbolic it has to be larger in size than ε₂ in both, and no such range is 0.05 eV wide. Within that stretch it comes nearest at 1.64 eV, where ε is −0.87 + 33i at 55° from c and 8.8 + 41i at 38° from a.", "The order of its spins splits polarisations that the structure makes alike, so its contrast between polarisations and any hyperbolic range may owe something to that order, and aren't given as values.", "The remaining notes are on the crystal's structure and ground state.", "In its magnetic order, a distortion strains the crystal by up to 0.3% and shifts atoms by up to 0.03 Å, which is averaged out in the structure that is given."]}, "run_times": {"this_property": ["r²SCAN single point with independent-particle optics (8 atoms, 2,048 k-points, 121 bands, k·p interpolation between the k-points, spin-polarised): 3.4 min on 16 vCPUs (Intel Xeon)."]}}